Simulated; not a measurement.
{"formula": "BaEu2Mn2O7", "space_group": "Cmcm", "property": "magnetic ground state among collinear orders", "method": {"name": "r²SCAN+U (U = 1.7 eV on Mn)", "program": "dft", "known_error": "On oxides and halides with a U in our tests, it told rightly whether a magnet has a net moment or is an antiferromagnet in 158 of 184, missed measured ordered moments by 0.3 μB on average, and gave an order to 10 of 11 that really have none. Its competing phases and elements may have used one too. Put on one zero, their energies agreed within 0.13 meV per atom in nine of ten, but about one magnetic run in fifty ended in another state."}, "notes": ["The moments are spins alone, and a site's is that within a sphere whose radius is about 0.4 of its atom's shortest bond.", "A label such as O2 counts that element's sites, in the structure's order.", "The polarisation is averaged over about 0.1 eV.", "r²SCAN can make the volume of a compound of divalent Eu 5% too small. It also binds trivalent Eu too weakly, by about 0.6 eV for each Eu atom beyond its usual error, in our test against measurement."], "caution": "Some of these results are doubtful; see the notes after them.", "values": {"magnetic_order": "ferromagnetic", "kind_of_order_is_decided_in_this_method": false, "net_moment_μB_per_formula_unit": 20.0, "magnetisation_T": 1.53, "site_moments_μB": {"Eu": 6.19, "Mn": 3.27, "O2": -0.04, "O3": -0.04, "O4": -0.09}, "spin_polarisation_at_fermi_level_percent": 100, "whole_band_gap_of_the_insulating_spin_eV": 3.43, "list_of_orders": [{"order": "spins opposed in none of the Mn–Mn pairs at 3.90 Å, none at 3.92 Å, none at 4.02 Å, all at 6.57 Å, none of the Eu–Eu pairs at 3.80 Å, all at 3.83 Å and all of the Eu–Mn pairs at 3.16 Å", "energy_meV_per_magnetic_atom": -1.2}, {"order": "parallel spins", "energy_meV_per_magnetic_atom": 0}, {"order": "spins opposed in none of the Mn–Mn pairs at 3.90 Å, none at 3.92 Å, none at 4.02 Å, none at 6.57 Å, half of the Eu–Eu pairs at 3.80 Å, half at 3.83 Å and 1/4 of the Eu–Mn pairs at 3.16 Å", "energy_meV_per_magnetic_atom": 1.6}, {"order": "Eu opposed to Mn (spins opposed in none of the Mn–Mn pairs at 3.90 Å, none at 3.92 Å, none at 4.02 Å, none at 6.57 Å, none of the Eu–Eu pairs at 3.80 Å, none at 3.83 Å and all of the Eu–Mn pairs at 3.16 Å)", "energy_meV_per_magnetic_atom": 2.7}, {"order": "spins opposed in all of the Mn–Mn pairs at 3.90 Å, all at 3.92 Å, all at 4.02 Å, half at 6.57 Å, all of the Eu–Eu pairs at 3.80 Å, half at 3.83 Å and all of the Eu–Mn pairs at 3.16 Å", "energy_meV_per_magnetic_atom": 189}]}, "structure": {"cell": {"a": 19.944, "b": 5.538, "c": 5.517}, "sites": [["Ba", "4c", 0, 0.2473, 0.25], ["Eu", "8g", 0.1835, 0.2361, 0.25], ["Mn", "8g", 0.1007, 0.7488, 0.25], ["O", "4c", 0, 0.7351, 0.25], ["O", "8e", 0.1021, 0, 0], ["O", "8e", 0.3891, 0, 0], ["O", "8g", 0.2027, 0.7857, 0.25]], "relaxed_in": "r²SCAN+U (U = 1.7 eV on Mn)", "starting_structure": "a calculated one from the Materials Project"}, "ground_state": {"method": "r²SCAN+U", "program": "dft", "energy_above_hull_meV_per_atom": 0}, "notes_on_the_results": {"notes": ["By their coarse meshes of k-points, the list's energies can be several meV off.", "Its Eu has a moment of about 6 μB, which marks it as trivalent, or nearly so. The real trivalent ion has no moment in its ground state, since its orbital moment, which is left out here, cancels its spin. r²SCAN+U also puts its one empty majority-spin 4f level at or just above the Fermi level, which closes any real gap or makes it far too narrow.", "The magnetic order is undecided, since the lowest states are too close to rank with confidence. One of them has opposed spins and no net moment, and the values are for another. The pairs of Mn spins that O bridges at over 140° are Mn–O–Mn at 3.90 to 4.02 Å (168 to 178°).", "This is the lowest state found from 61 collinear starts. The list's distances and energies, per Eu or Mn atom, are from rougher runs with fewer k-points, on the structure relaxed from parallel spins. With the two compared states relaxed and with the full k-points, the best other state lies 0.4 meV per Eu or Mn atom higher. The list leaves out further states, from +1.9 up.", "The electrons with a U may settle in several states, and this is the lowest that a search found in this cell. A run that starts from free atoms' orbitals, with high parallel spins, ends instead in another metallic state. That lies 2 meV per atom above the lowest state that a search of the orbitals finds, with both on a starting guess that a learned potential had relaxed and DFT hadn't.", "It is a half-metal, with its gap in the minority spin. r²SCAN puts europium's filled 4f states too high, which often closes a gap, and then makes its magnetic order and spin polarisation unreliable. In that functional the crystal's electrons nearly fill whole bands, so the real one may well be a semiconductor."]}}